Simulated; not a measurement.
{"formula": "Be2GeSiN4", "space_group": "I-4", "property": "band gap", "method": {"name": "HSE06, without phonons or spin–orbit coupling, but for the values that name the coupling", "program": "dft"}, "notes": ["Coordinates of k are in the reciprocal axes of the conventional cell."], "structure": {"cell": {"a": 4.115, "c": 8.267}, "sites": [["Be", "2a", 0, 0, 0], ["Be", "2c", 0, 0.5, 0.25], ["Ge", "2b", 0, 0, 0.5], ["Si", "2d", 0, 0.5, 0.75], ["N", "8g", 0.2377, 0.2441, 0.8704]], "relaxed_in": "r²SCAN", "starting_structure": "a calculated one from the Open Quantum Materials Database"}, "values": {"band_gap_eV": 4.72, "gap_type": "indirect", "valence_top_at": "Γ", "conduction_bottom_at": "zone-boundary point k = (0, 0, 1)", "least_direct_gap_eV": 4.83, "least_direct_gap_at": "Γ", "band_gap_with_spin_orbit_eV": 4.7}, "ground_state": {"method": "r²SCAN", "program": "dft", "energy_above_hull_meV_per_atom": 7, "band_gap_eV": 4.05, "magnetic_order": "none"}, "notes_on_the_results": {"notes": ["The gap with spin–orbit coupling is HSE06's, less the 0.02 eV that the coupling takes from the gap in r²SCAN on this structure."], "on_the_method": {"known_error": "In our tests on crystals other than halides to which it gave 4 to 6 eV, HSE06 missed 14 measured band gaps by 0.4 eV on average, nearly always too narrow, and 28 edges of absorption by as much, either way."}}, "run_times": {"this_property": ["HSE06 single point with band energies (8 atoms, 75 k-points, bands at 1 k-point): 8 s on 16 vCPUs (AMD EPYC).", "r²SCAN+SOC single point with band energies (8 atoms, 128 k-points, with a search for the band edges): 9 s on 16 vCPUs (AMD EPYC).", "Together these used 4.5 vCPU-minutes.", "Of these, the runs added for a study of the band edges with spin–orbit coupling used 2.4 vCPU-minutes."]}}